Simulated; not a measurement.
{"formula": "ZnWO4", "space_group": "P2/c", "property": "relaxed structure and ground state", "method": {"name": "HSEsol", "program": "dft", "in_general": "The crystal is relaxed with density functional theory in a plane-wave PAW code, using HSEsol, a hybrid of PBEsol with a quarter of exact exchange at short range, with spin. DFT starts from a learned potential's guess (PET-MAD or PET-OMat) where that lies near the starting structure, and from the starting structure too where the guess goes far. A few collinear magnetic orders are tried wherever a moment survives, and the relaxation keeps the starting symmetry unless such an order lowers it. All this is at 0 K, for perfectly ordered crystals, without zero-point energy, spin–orbit coupling, a Hubbard U or long-range dispersion forces. Here r²SCAN relaxes each crystal first and searches its magnetic orders. HSEsol then relaxes it again on a coarser k-mesh, and its energy is corrected to the usual mesh by the change that r²SCAN shows between the two. In HSE06, where we tested it, that leaves an error of about 2 meV per atom in an insulator, and up to 20 in a metal. Where both functionals give a crystal no moments and a gap of over 0.15 eV, and r²SCAN shows that the coarser mesh displaces its structure, that is corrected in the same way.", "caveats": ["HSEsol keeps HSE06's screening length, which HSE06's authors chose partly by its agreement with 13 solids' measured band gaps, and this crystal may have been among them."]}, "values": {"volume_Å3_per_atom": 10.72, "density_g_per_cm3": 8.08, "formation_energy_eV_per_atom": -2.025, "band_gap_eV": 4.48, "least_direct_gap_eV": 4.51, "magnetic_order": "none"}, "structure": {"cell": {"a": 4.649, "b": 5.678, "c": 4.875, "beta": 90.61}, "sites": [["Zn", "2e", 0, 0.1802, 0.25], ["W", "2f", 0.5, 0.6825, 0.25], ["O", "4g", 0.244, 0.1245, 0.5979], ["O", "4g", 0.2844, 0.3947, 0.0639]], "relaxed_in": "HSEsol", "starting_structure": "a measured one from the Crystallography Open Database", "before_relaxation": {"space_group": "P2/c", "cell": {"a": 4.699, "b": 5.729, "c": 4.937, "beta": 90.61}, "sites": [["Zn", "2e", 0, 0.184, 0.25], ["W", "2f", 0.5, 0.6826, 0.25], ["O", "4g", 0.2435, 0.1223, 0.6004], ["O", "4g", 0.2831, 0.3949, 0.0637]]}}, "measured": ["Measured at 293 K: a = 4.699 Å, b = 5.729 Å, c = 4.937 Å and β = 90.61° (Acta Chemica Scandinavica, 1999; COD 1520641). The relaxed volume is 3.2% smaller. In the measured cell, the relaxed fractional coordinates put every atom within 0.03 Å of its measured place."], "notes_on_the_results": {"notes": ["Relaxed ZnWO₄: space group P2/c, 12 atoms in the primitive cell, 10.72 Å³ per atom, 8.08 g/cm³", "Neighbours: Zn has 6 O (2 at 2.02, 2 at 2.05 and 2 at 2.20 Å) [ZnO₆ octahedron, angles 76 to 106°]. W has 6 O (2 at 1.77, 2 at 1.89 and 2 at 2.12 Å) [WO₆ octahedron, uneven bonds, angles 74 to 104°]. O1 has 1 W at 1.77 Å and 2 Zn at 2.05 and 2.20 Å. O2 has 2 W at 1.89 and 2.12 Å and 1 Zn at 2.02 Å. The shortest Zn–Zn distance is 3.18 Å, W–W 3.20 Å and Zn–W 3.44 Å.", "Formation energy: −2.025 eV per atom, from hcp Zn (space group P6_3/mmc), bcc W (space group Im-3m) and O₂ molecules.", "Magnetism: no moments.", "r²SCAN had relaxed the crystal to 10.96 Å³ per atom.", "Band gap (HSEsol): 4.48 eV, indirect, from a point near k = (0.01, 0.16, 0.29) to the zone-boundary point k = (0, 0.5, 0). The least direct gap is 4.51 eV, at the zone-boundary point k = (0, 0.5, 0). On this structure r²SCAN's gap is 3.40 eV, and its least direct gap is 3.45 eV. Here k is in the reciprocal axes of the conventional cell."]}, "run_times": {"this_calculation": ["r²SCAN single point, 4 runs (12 atoms): from 3 s (36 k-points) to 16 s (72 k-points, spin-polarised) on 4 vCPUs (Intel Xeon), summing to 43 s.", "r²SCAN relaxation (12 atoms, 72 k-points, 8 steps): 29 s on 4 vCPUs (Intel Xeon).", "HSEsol relaxation (12 atoms, 36 k-points, 5 steps): 53 s on 16 vCPUs (Intel Xeon).", "r²SCAN single point with band energies (12 atoms, 72 k-points, bands at 164 k-points): 14 s on 16 vCPUs (Intel Xeon).", "r²SCAN single point with band energies (12 atoms, 72 k-points, bands at 32 k-points): 7 s on 4 vCPUs (Intel Xeon).", "HSEsol single point with band energies (12 atoms, 48 k-points, bands at 4 k-points): 1.7 min on 16 vCPUs (Intel Xeon).", "Together these used 51 vCPU-minutes."]}}